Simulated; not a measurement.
{"formula": "GeSi", "space_group": "F-43m", "property": "a dopant's or impurity's charge states, levels and formation energy", "of": {"defect": "Hf on Ge's site"}, "series": ["Guests on Ge's site in GeSi (F-43m)", "Hf on Ge's site in different crystals"], "results": {"r²SCAN": {"method": {"name": "r²SCAN supercell at one k-point, searched from several starting structures in PBEsol, with more supplied afterwards, corrected for its size, and set against HSE06's band edges, with the energies of the states that are stable or nearly so from a larger supercell of 128 atoms at four k-points", "program": "VASP 6.6.1 for the supercells and the alignment of the band edges, and our DFT code for the host's permittivities, gap in HSE06 and competing phases, with our own scripts for the search, the relaxations and the size correction", "known_error": "As it's run here, against 33 measured levels of 4d and 5d metals on a site (21 in Si or Ge), this method was 0.18 eV off on average, or 14% of the gap (35% at worst), and mostly too high, where guessing mid-gap is 26% off. Any that it didn't find in the gap (5) count as at its edge. That passed our mark. The tests of the method as it's run here weren't blind: the calculation, and our rules for which values count, were refined after results on those cases had been seen, though nothing was fitted to them. Formation energies were checked only for 8 interstitial 3d metals in Si, and were 0.43 eV (16%) from measured ones on average, and mostly too low.", "formation_energies": "They are VASP's, all lowered by 0.01 eV, which is our DFT code's difference from it on single points at a charge of 0, each with its own elements. That is because VASP's PAW files here are lighter."}, "values": {"host_band_gap_in_HSE06_eV": 1.09, "stable_charges": [0, -1], "transition_levels": [{"charges": "0/-1", "above_valence_band_eV": 1.07, "below_conduction_band_eV": 0.03}], "formation_energy_with_fermi_level_at_valence_band_top_eV": {"+1": 4.37, "0": 4.08, "-1": 5.14, "-2": 6.8}, "formation_energy_with_fermi_level_in_mid_gap_eV": 4.08, "growth_for_these_energies": {"favours_the_defect": "most", "chemical_potentials_from_elements_at_0_K_eV": {"Hf": -1.72, "Ge": 0.0}, "in_equilibrium_with": ["the phases into which the crystal would decompose, in its place", "elemental Ge", "elemental Si", "solid HfSi from the Materials Project"]}, "unpaired_electrons": {"0": 0, "-1": 1}}, "bader_charges": {"method": "Bader's partition of r²SCAN's density in our DFT code, on VASP's structures and spins, in units of e. They are usually much smaller than formal charges.", "by_the_cell's_charge": {"0": {"guest": 1.5, "atom_that_it_replaces": -0.34, "nearest_neighbours": [{"element": "Si", "count": 4, "mean_charge": -0.09, "in_the_perfect_crystal": 0.34}]}, "−1": {"guest": 1.39, "atom_that_it_replaces": -0.34, "nearest_neighbours": [{"element": "Si", "count": 4, "mean_charge": -0.04, "in_the_perfect_crystal": 0.34}]}}}, "second_code": {"method": "Our DFT code repeated the stable states in r²SCAN as single points on VASP's structures and spins, with its own PAW files and its own energies of the elements. It then searched each for a lower electronic state, with the spin free and the atoms held. The structures, the band edges, any change in a larger supercell and any hydrogen-like estimate are taken from the first calculation, so those aren't checked.", "levels_above_valence_band": {"(0/−1)": {"VASP_eV": 1.07, "dft_eV": 1.06, "difference_as_percent_of_the_gap": -0.2}}, "formation_energy_from_the_elements_in_mid_gap": {"VASP_eV": 2.37, "dft_eV": 2.36, "difference_as_percent": -0.6}, "search_by_charge": {"0": "It found no state more than 0.05 eV lower.", "−1": "It found no state more than 0.05 eV lower."}}, "g0w0": {"method": "Our DFT code ran G₀W₀ from r²SCAN, without spin–orbit coupling, on the host's own cell, with a k-mesh of 4×4×4, and on the defect's closed shells, with the supercell's 54 sites and one k-point. A closed shell's quasiparticle gives the level with the atoms held, and our own code corrects that for the cell's size, taking its charge as a point. VASP's energy of the relaxation that follows is added where an electron leaves, and subtracted where one arrives. A level that takes several electrons at once is the mean of its steps. These levels weren't converged in the cell's size or checked against measurements, and a d or f level can depend strongly on the functional from which G₀W₀ starts.", "host's_gap_eV": 1.18, "levels": {"(0/−1)": {"r²SCAN's_level_as_percent_of_HSE06's_gap": 98, "G₀W₀'s_level_above_its_valence_band_eV": 1.19, "as_percent_of_its_gap": 101, "steps": [{"from_charge": 0, "to_charge": -1, "G₀W₀'s_level_with_the_atoms_held_eV": 1.45, "r²SCAN's_relaxation_energy_eV": 0.06, "change_in_a_larger_supercell_eV": -0.2}]}}}}, "HSE06": {"method": {"name": "HSE06 supercell at one k-point, with the atoms relaxed from where r²SCAN left them after a search in PBEsol, and from the structures that were supplied afterwards, and corrected for its size, with r²SCAN's changes of energy in a larger supercell of 128 atoms at four k-points", "program": "Our DFT code, after the semilocal runs in VASP 6.6.1, with our own scripts for the search, the relaxations and the size correction", "known_error": "As it's run here, against 33 measured levels of 4d and 5d metals on a site (21 in Si or Ge), this method was 0.12 eV off on average, or 10% of the gap (32% at worst), and mostly too high, where guessing mid-gap is 26% off. Any that it didn't find in the gap (6) count as at its edge. That passed our mark. The tests of the method as it's run here weren't blind: the calculation, and our rules for which values count, were refined after results on those cases had been seen, though nothing was fitted to them."}, "values": {"host_band_gap_eV": 1.09, "stable_charges": [0], "transition_levels": []}}, "DD-RSH-CAM": {"method": {"name": "DD-RSH-CAM supercell at one k-point, with the atoms relaxed from where r²SCAN left them after a search in PBEsol, and also from where the other hybrid did, and from the structures that were supplied afterwards, and corrected for its size, with r²SCAN's changes of energy in a larger supercell of 128 atoms at four k-points", "program": "Our DFT code, after the semilocal runs in VASP 6.6.1, with our own scripts for the search, the relaxations and the size correction", "known_error": "As it's run here, against 31 measured levels of 4d and 5d metals on a site (21 in Si or Ge), this method was 0.17 eV off on average, or 13% of the gap (32% at worst), and mostly too high, where guessing mid-gap is 25% off. Any that it didn't find in the gap (6) count as at its edge. That passed our mark. It gave no value for 2 more. The tests of the method as it's run here weren't blind: the calculation, and our rules for which values count, were refined after results on those cases had been seen, though nothing was fitted to them."}, "values": {"host_band_gap_eV": 1.01, "stable_charges": [0, -1], "transition_levels": [{"charges": "0/-1", "above_valence_band_eV": 1.0, "below_conduction_band_eV": 0.0}]}}}, "formation_energy_from_the_elements_in_mid_gap": {"about": "The guest comes from its element at 0 K, and any atom that it replaces returns to its own, so no compound limits their chemical potentials. The Fermi level is in the middle of HSE06's gap, and each method has its own lowest charge there. The elements have r²SCAN's structures and magnetic orders in each method, but for weak moments and moves worth under 0.05 eV, and any change that r²SCAN found in a larger supercell is added in each, unless the notes on HSE06 say otherwise. Unless it's noted otherwise, the r²SCAN and rev-vdW-DF2 values are VASP's, shifted by our DFT code's difference from it on single points in r²SCAN. The HSE06 value comes from the same code and supercells as its levels, with no dispersion forces. The rev-vdW-DF2 value comes from single points in VASP on r²SCAN's structures and spins, at each charge within 0.5 eV of the lowest in r²SCAN. HSE06's and rev-vdW-DF2's formation energies haven't been checked against measurements. HSE06's value rests on elemental Hf, and a hybrid is poorly suited to a metal with partly filled d bands.", "r²SCAN": {"program": "VASP, shifted towards our DFT code", "charge": 0, "energy_eV": 2.36}, "HSE06": {"program": "our DFT code", "charge": 0, "energy_eV": 2.48, "by_charge_with_fermi_level_at_valence_band_top_eV": {"0": 2.48}}, "rev-vdW-DF2": {"program": "VASP, shifted towards our DFT code", "charge": 0, "energy_eV": 2.47}, "agreement": {"on_the_sign": "they agree", "spread_eV": 0.12, "spread_as_percent_of_the_mean_size": 5}}, "explaining_quantities": {"about": "These are for the first supercell, and the charges that came out stable, except those whose energy is only an estimate. Each functional relaxes from the last one's structure, and stops once it's predicted to gain under 8 meV more (16 in r²SCAN, after its first step), so distances may be a few hundredths of an Å off its own minimum, or still the last one's. One k-point can split bonds that should be equal, by as much as 6% for a soft centre in a narrow gap, and so a splitting of that size doesn't show a real distortion. A guest's move off its site may be false too. Orbitals are Kohn–Sham ones at the supercell's one k-point, which misses the band edges, and count from that functional's own valence-band top with no correction for the cell's charge, so they aren't transition levels. The nearest atoms needn't all be bonded.", "host_band_edges_on_r²SCAN's_structure_with_the_mean_potentials_aligned": {"r²SCAN": {"valence_band_top_eV": 0.0, "conduction_band_bottom_eV": 0.78}, "HSE06": {"valence_band_top_eV": -0.21, "conduction_band_bottom_eV": 0.89}}, "host_static_permittivity_in_r²SCAN_principal_values": [13.0, 13.0, 13.0], "r²SCAN": {"moments_and_shares": "within VASP's atomic spheres", "nearest_atoms_of_the_replaced_atom_Å": {"Si": [2.4, 2.4, 2.41, 2.4]}, "by_charge": {"0": {"nearest_atoms_Å": {"Si": [2.55, 2.55, 2.57, 2.6]}, "largest_move_of_a_host_atom_Å": 0.26, "the_cell's_moment_μB": 0, "highest_filled_orbital": {"eV": -0.17, "percent_on_the_guest": 20}, "lowest_empty_orbital": {"eV": 1.0, "percent_on_the_guest": 59}}, "-1": {"nearest_atoms_Å": {"Si": [2.52, 2.52, 2.55, 2.58]}, "guest_off_its_site_Å": 0.21, "largest_move_of_a_host_atom_Å": 0.25, "the_cell's_moment_μB": 1, "moment_on_the_guest_μB": 0.33, "highest_filled_orbital": {"eV": 0.9, "percent_on_the_guest": 59}, "lowest_empty_orbital": {"eV": 1.14, "percent_on_the_guest": 37}}}}, "HSE06": {"moments_and_shares": "Hirshfeld's and Voronoi's, in our DFT code", "nearest_atoms_of_the_replaced_atom_Å": {"Si": [2.4, 2.4, 2.41, 2.4]}, "by_charge": {"0": {"nearest_atoms_Å": {"Si": [2.55, 2.55, 2.58, 2.61]}, "largest_move_of_a_host_atom_Å": 0.27, "the_cell's_moment_μB": 0, "highest_filled_orbital": {"eV": -0.24, "percent_on_the_guest": 12}, "lowest_empty_orbital": {"eV": 1.42, "percent_on_the_guest": 26}}}}, "DD-RSH-CAM": {"moments_and_shares": "Hirshfeld's and Voronoi's, in our DFT code", "nearest_atoms_of_the_replaced_atom_Å": {"Si": [2.4, 2.4, 2.41, 2.4]}, "by_charge": {"0": {"nearest_atoms_Å": {"Si": [2.52, 2.52, 2.53, 2.82]}, "guest_off_its_site_Å": 0.93, "largest_move_of_a_host_atom_Å": 0.52, "the_cell's_moment_μB": 0, "highest_filled_orbital": {"eV": -0.15, "percent_on_the_guest": 10}, "lowest_empty_orbital": {"eV": 1.37, "percent_on_the_guest": 14}}, "-1": {"nearest_atoms_Å": {"Si": [2.52, 2.53, 2.56, 2.59]}, "guest_off_its_site_Å": 0.22, "largest_move_of_a_host_atom_Å": 0.26, "the_cell's_moment_μB": 1, "moment_on_the_guest_μB": 0.42, "highest_filled_orbital": {"eV": 0.9, "percent_on_the_guest": 35}, "lowest_empty_orbital": {"eV": 1.43, "percent_on_the_guest": 11}}}}}, "structure": {"host": {"relaxed_in": "r²SCAN", "relaxed_by": "our DFT code", "cell": {"a": 5.547}, "sites": [["Ge", "4a", 0, 0, 0], ["Si", "4c", 0.25, 0.25, 0.25]], "starting_structure": "a calculated one from the Materials Project"}, "defect_in_r²SCAN": {"supercell_vectors_Å": [[-8.32, 0.0, 8.32], [0.0, 8.32, 8.32], [-8.32, 8.32, 0.0]], "the_16_nearest_atoms_from_the_guest_by_charge_Å": {"0": [["Si", 1.47, -1.32, -1.6], ["Si", -1.61, -1.32, 1.47], ["Si", 1.37, 1.69, 1.37], ["Si", -1.44, 1.64, -1.43], ["Ge", 2.76, -2.6, -0.04], ["Ge", -0.05, -2.6, 2.76], ["Ge", 2.73, 0.24, 2.73], ["Ge", -0.07, -2.61, -2.87], ["Ge", -2.87, -2.61, -0.07], ["Ge", -2.86, 0.24, 2.75], ["Ge", 2.75, 0.24, -2.86], ["Ge", -2.82, 0.24, -2.82], ["Ge", -0.06, 2.99, 2.73], ["Ge", 2.73, 3.0, -0.07], ["Ge", -0.05, 2.98, -2.82], ["Ge", -2.83, 2.98, -0.04]], "-1": [["Si", 1.47, -1.32, -1.56], ["Si", -1.62, -1.31, 1.42], ["Si", 1.35, 1.68, 1.37], ["Si", -1.38, 1.6, -1.48], ["Ge", -0.04, -2.61, 2.67], ["Ge", 2.75, 0.22, 2.68], ["Ge", 2.8, -2.65, -0.11], ["Ge", -0.05, -2.61, -2.86], ["Ge", -2.88, -2.64, -0.09], ["Ge", -2.86, 0.21, 2.72], ["Ge", 2.74, 0.2, -2.86], ["Ge", -2.81, 0.22, -2.84], ["Ge", 2.72, 2.97, -0.08], ["Ge", -2.78, 2.94, -0.09], ["Ge", -0.05, 3.0, 2.72], ["Ge", -0.05, 2.98, -2.87]]}}}, "notes": {"on all the methods": ["Charges from +2 to −4 were calculated, in a supercell of 54 atoms whose images lie 11.8 Å apart. There, at one mean-value k-point, away from Γ, VASP relaxed 121 defect structures with PBEsol, and then, with r²SCAN, the best at each charge that the defect held. A relaxation stops, often at its first step in the second functional, once it is predicted to gain under 4 meV more in the first or 8 meV in the second (16 after its first step), and that gain is counted. One that runs out of steps may have up to 50 meV left. The size correction (after Kumagai and Oba) uses a static permittivity of 13.0. Of the structures in PBEsol, 60 began from random distortions, at charges of +2, +1, 0, −1 and −2, and ten of these came to no usable end. Where PBEsol left other forms near the best there, the lowest few were relaxed in r²SCAN too. Next, ten in PBEsol began from the best structure of a nearby charge. Of the forms from PBEsol, the best with the guest on its site was also relaxed in r²SCAN, however high it lay, at −1, −2 and −4. That stage lowered the first supercell's own state by 0.43 eV at 0. Since the first supercell's size can decide between close structures, four more of them, at charges of +1, 0 and −1, were relaxed in r²SCAN in a larger one too. So was one that came of relaxing a winner's structure at a nearby charge in the first supercell, at a charge of −1. For the charge +1 such a structure lies 0.35 eV (32% of HSE06's gap) below the earlier choice there, and 0.30 eV below it in the first supercell. It takes that one's place in both cells. For the charge −1 such a structure lies 0.37 eV (34% of HSE06's gap) below the earlier choice there, and 0.06 eV below it in the first supercell. It takes that one's place in both cells. Unless it was supplied later, a structure that was replaced didn't go on to the hybrids, in which it could be the lower. After all that, one more structure was supplied, since other runs of ours suggested a lower state or a further stable charge. At 0 there was one with the guest on its site, and its four neighbours moved outwards. That one was relaxed in r²SCAN in the first supercell and, if it was sound there, in the larger one, which decides. That lowered r²SCAN's own state by 0.12 eV at 0. No such find was supplied at other charges, whose changes in the larger supercell stay as they were.", "An electron that might trap itself beside it wasn't sought.", "Only the nearest neighbours are listed, so longer bonds may be left out.", "Every value leaves out spin–orbit coupling, which in r²SCAN narrows the host's gap by 0.06 eV (7%). It is strong in the 5d shell of Hf, so any level or spin that involves that shell is less sure.", "The host was relaxed with its symmetry kept. On a coarser k-mesh that both codes took, VASP's gap with the supercell's PAW files differs from our DFT code's in HSE06 by +0.009 eV (+0.9%), and in DD-RSH-CAM by +0.058 eV (+5.8%). The conduction-band bottom is set by our DFT code's gap, so depths below it from VASP's cells would change by as much against VASP's own.", "DD-RSH-CAM's share of exact exchange comes from the electronic permittivity in r²SCAN, and wasn't made self-consistent. Fitted to the screening in the random-phase approximation on r²SCAN's bands, its inverse range is 1.22 Å⁻¹.", "The search can still miss a lower structure. In 91 settled defects of a random sample, twelve further random starting structures at each charge that they held lowered the least energy at some Fermi level by over 0.1 eV in 11, in r²SCAN's first supercell. The median of those falls was 0.4 eV (17% of the gap), and the largest 1.9 eV. Counting unstable charges too, 27 of 424 states fell by over 0.1 eV. This record's values include no such further random structures.", "At a charge of 0, the search's last stage replaced its earlier state, for a gain of under 0.5 eV. That earlier state could still be the lower in a larger supercell or a hybrid.", "To scale any error here, 0.1 eV is 9.1% of this crystal's gap in HSE06. The tests and other runs of ours that the methods' notes cite mostly used earlier builds of the programs."], "on r²SCAN": ["Aligned by the mean electrostatic potential, HSE06's valence-band top lies 0.21 eV below r²SCAN's, and its conduction-band bottom 0.11 eV above r²SCAN's, whose gap is 0.78 eV with the supercell's settings. Unless it is said below, a deep level stays put while those edges move, so its depth changes by that edge's shift.", "With r²SCAN, VASP also relaxed the states that are stable or nearly so in a larger supercell, of 128 atoms whose images lie 15.7 Å apart, and corrected them likewise. That changed their energies by +0.24 eV at +1, +0.08 eV at 0, −0.12 eV at −1 and +0.14 eV at −2. In that cell they and the perfect crystal were last relaxed with four k-points in place of one, which by itself changed their energies by up to 0.15 eV, except that a state with a trapped or a widely spread carrier kept one, and takes that change from a state without it. One more state was run in that cell, but at a charge of +2, a carrier that was held in the first cell didn't stay localised there by our test, which can be too strict, so its energy is less sure. The results include those changes, while the structures are the first cell's. Any other charge takes the change of the nearest one that was repeated, or of that one's earlier structure where the larger cell chose another. Counting from the valence-band top, and with the structures that the larger cell chose, the first cell alone gave no level in the gap. A still larger cell might move (0/−1) by up to as much again, either way.", "No positive state was found to be stable in the gap (though the crossing (+2/0) lies only 0.13 eV inside the valence band).", "At a charge of 0, it has 4 Si at 2.55 to 2.60 Å, where Ge had 4 Si at 2.40 Å. At a charge of −1, with one unpaired electron and 69% of the atoms' spin on one Hf, it has 4 Si at 2.52 to 2.58 Å, where Ge had 4 Si at 2.40 Å.", "At a charge of +2 it or the atoms near it can rearrange, but the best such structure that was found misses being stable by 0.26 eV where it comes nearest: it has 4 Si at 2.59 to 2.69 Å, where Ge had 4 Si at 2.40 Å, and lies 0.8 Å off the site.", "These energies put the crystal 14 meV per atom above its competing phases of other formulas, which is within the functional's error, so it is taken as level with them, which narrows the chemical potentials' range or fixes them.", "Where Hf has a partly filled d or f shell, its levels are less sure, since r²SCAN misplaces such a shell.", "These numbers aren't settled, and are only for information. With the Fermi level at the valence-band top, the formation energy came out at 4.33 eV at a charge of +2.", "With the Fermi level at the valence-band top, the formation energy is 8.66 eV at a charge of −3 and 10.80 eV at −4. By these runs those charges are never stable, and in a larger cell the defect may not keep them.", "At a charge of +1 and −2, where it isn't stable, the last carriers may be the band's own, which only so small a cell holds near the defect. The level (0/−1) lies inside r²SCAN's own conduction band, and would leave the gap if it moved with that edge to HSE06's. The level (0/−1) lies so near the conduction-band bottom that the charge −1 may not be stable.", "The chemical potentials rest on energies at 0 K in r²SCAN, by our DFT code, of the elements, the host and any competing phases, each relaxed within its symmetry and searched for lower magnetic states in small cells. Those phases were picked from lists of known and predicted crystals by earlier calculations and learned potentials' estimates, so one may have been missed. Unmeasured cells that seem to be only the host with a little of the guest weren't counted."], "on HSE06": ["Our DFT code then relaxed the perfect cell and eight of the defect's structures in HSE06, on the same lattice. The perfect cell's atoms hardly moved. The valence-band top is the perfect cell's highest level, moved by HSE06's step from its k-point to the true top, and the gap of 1.1 eV is HSE06's by our DFT code.", "At each structure's end our DFT code searched for a lower electronic state, with the net spin free. The atoms were held in that search, so it can miss a state that is lower only once they have moved. For the states that count it found none more than 0.03 eV lower.", "Last, this hybrid relaxed the defect straight from each supplied structure. At 0 that gave the state that counts, whose gain on relaxing is from there.", "With r²SCAN, VASP also relaxed the states that are stable or nearly so in a larger supercell, of 128 atoms whose images lie 15.7 Å apart, and corrected them likewise. That changed their energies by +0.24 eV at +1, +0.08 eV at 0, −0.12 eV at −1 and +0.14 eV at −2. In that cell they and the perfect crystal were last relaxed with four k-points in place of one, which by itself changed their energies by up to 0.15 eV, except that a state with a trapped or a widely spread carrier kept one, and takes that change from a state without it. One more state was run in that cell, but at a charge of +2, a carrier that was held in the first cell didn't stay localised there by our test, which can be too strict, so its energy is less sure. HSE06 wasn't run in that cell, and its energies at those charges are given the same changes. A still larger cell might move a level by up to as much again, either way. Any other charge takes the change of the nearest one that was repeated, or of that one's earlier structure where the larger cell chose another.", "The defect is neutral at every Fermi level, with no level found in the gap. No positive state was found to be stable in the gap (though the crossing (+1/0) lies only 0.21 eV inside the valence band). No negative state was found to be stable in the gap (though the crossing (0/−1) lies only 0.01 eV inside the conduction band).", "Counting from the valence-band top, the study from r²SCAN's energies, in the same gap, has (0/−1) at 1.07 eV.", "At a charge of 0, it has 4 Si at 2.55 to 2.61 Å, where Ge had 4 Si at 2.40 Å.", "At a charge of +2 it can rearrange, but the best such structure that was found misses being stable by 0.39 eV where it comes nearest: it has 4 Si at 2.61 to 2.73 Å, where Ge had 4 Si at 2.40 Å, and lies 0.8 Å off the site.", "The defect's own relaxation in HSE06 gained 0.02 eV at +2, 0.06 eV at +1, 0.13 eV at 0, 0.01 eV at −1, 0.01 eV at −2, 0.02 eV at −3 and 0.01 eV at −4.", "Where Hf has a partly filled d or f shell, its levels are less sure, since its starting structures and spins come mostly from semilocal functionals, and a hybrid too can misplace such a shell."], "on DD-RSH-CAM": ["Our DFT code then relaxed the perfect cell and nine of the defect's structures in DD-RSH-CAM, on the same lattice. The perfect cell's atoms hardly moved. The valence-band top is the perfect cell's highest level, moved by DD-RSH-CAM's step from its k-point to the true top, and the gap of 1.0 eV is DD-RSH-CAM's by our DFT code. DD-RSH-CAM's share of exact exchange falls from 100% at short range to 8% at long range, which is the inverse of the crystal's electronic permittivity, and is half way between at 0.4 Å.", "At each structure's end our DFT code searched for a lower electronic state, with the net spin free. The atoms were held in that search, so it can miss a state that is lower only once they have moved. For the states that count it found none more than 0.03 eV lower.", "At a charge of +1 the defect was also relaxed from the structure and spin that it has in HSE06, which gave the state that counts, whose gain on relaxing is from there. Last, this hybrid relaxed the defect straight from each supplied structure. At 0 that gave no clearly lower state that is counted.", "With r²SCAN, VASP also relaxed the states that are stable or nearly so in a larger supercell, of 128 atoms whose images lie 15.7 Å apart, and corrected them likewise. That changed their energies by +0.24 eV at +1, +0.08 eV at 0, −0.12 eV at −1 and +0.14 eV at −2. In that cell they and the perfect crystal were last relaxed with four k-points in place of one, which by itself changed their energies by up to 0.15 eV, except that a state with a trapped or a widely spread carrier kept one, and takes that change from a state without it. One more state was run in that cell, but at a charge of +2, a carrier that was held in the first cell didn't stay localised there by our test, which can be too strict, so its energy is less sure. DD-RSH-CAM wasn't run in that cell, and its energies at those charges are given the same changes. A still larger cell might move a level by up to as much again, either way. Any other charge takes the change of the nearest one that was repeated, or of that one's earlier structure where the larger cell chose another. But the hybrid's state takes +0.28 eV at 0 instead, which is r²SCAN's change for another of its structures or spins.", "As the Fermi level rises through the gap, the defect's charge goes from 0 to −1. (0/−1) lies 1.00 eV above the valence-band top and 0.00 eV below the conduction-band bottom. No positive state was found to be stable in the gap (though the crossing (+1/0) lies only 0.08 eV inside the valence band).", "Counting from the valence-band top, the study from r²SCAN's energies, in HSE06's gap of 1.1 eV, has (0/−1) at 1.07 eV. That puts (0/−1) 0.03 eV below HSE06's conduction-band bottom.", "At a charge of 0, it has 4 Si at 2.52 to 2.82 Å, where Ge had 4 Si at 2.40 Å, and lies 0.9 Å off the site. At a charge of −1, with one unpaired electron and 42% of the atoms' spin on one Hf, it has 4 Si at 2.52 to 2.59 Å, where Ge had 4 Si at 2.40 Å.", "At a charge of +2 it can rearrange, but the best such structure that was found misses being stable by 0.21 eV where it comes nearest: it has 4 Si at 2.61 to 2.73 Å, where Ge had 4 Si at 2.40 Å, and lies 0.8 Å off the site.", "The defect's own relaxation in DD-RSH-CAM gained 0.04 eV at +2, 0.00 eV at +1, 0.01 eV at 0, 0.00 eV at −1, 0.02 eV at −2, 0.03 eV at −3 and 0.02 eV at −4.", "Where Hf has a partly filled d or f shell, its levels are less sure, since its starting structures and spins come mostly from semilocal functionals, and a hybrid too can misplace such a shell.", "The level (0/−1) lies so near the conduction-band bottom that the charge −1 may not be stable."]}, "run_times": ["HSE06 single point, with a search for lower states, in our DFT code (54 atoms): 113 s on 8 vCPUs (AMD EPYC).", "HSE06 relaxation, with a search for lower states, in our DFT code, 4 runs (54 atoms): 66 to 388 s each on 8 vCPUs (AMD EPYC, Intel Xeon).", "HSE06 band edges of the host in our DFT code (2 atoms): 5 s on 16 vCPUs (AMD EPYC).", "HSE06 relaxation, with a search for lower states, in our DFT code, 5 runs (54 atoms): 12 to 23 s each on one H200.", "DD-RSH-CAM single point, with a search for lower states, in our DFT code (54 atoms): 104 s on 8 vCPUs (AMD EPYC).", "DD-RSH-CAM relaxation, with a search for lower states, in our DFT code, 5 runs (54 atoms): 64 to 412 s each on 8 vCPUs (AMD EPYC).", "DD-RSH-CAM band edges of the host in our DFT code (2 atoms): 7 s on 16 vCPUs (AMD EPYC).", "DD-RSH-CAM relaxation, with a search for lower states, in our DFT code, 5 runs (54 atoms): 21 to 40 s each on one H200.", "HSE06 single point of a reference in our DFT code, 2 runs (2 atoms): 16 to 21 s each on 8 vCPUs (AMD EPYC).", "r²SCAN single point, with a search for lower states, in our DFT code, 3 runs (54 atoms): 35 to 54 s each on 8 vCPUs (AMD EPYC).", "r²SCAN single point of a reference in our DFT code, 2 runs (2 atoms): 4 to 5 s each on 8 vCPUs (AMD EPYC).", "G₀W₀ of the host in our DFT code (2 atoms): 7 s on 16 vCPUs (AMD EPYC).", "G₀W₀ of a doped supercell in our DFT code (54 atoms): 48 s on 16 vCPUs (AMD EPYC)."]}